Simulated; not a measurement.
{"formula": "Fe3Ir", "space_group": "R-3m", "property": "plasma frequency and Fermi velocity", "method": {"name": "r²SCAN", "program": "The DFT code and BoltzTraP2 26.3.1", "known_error": "In our tests on 28 metals, its plasma frequencies missed the measured ones by 13% in the median and were mostly too high, most of all in the magnets Fe and FeSn, at 1.7 and 2.6 times the measured."}, "notes": ["BoltzTraP2 interpolated the bands from 462 irreducible k-points. The sums over the Fermi surface are at 300 K, without spin–orbit coupling. The plasma frequency is Drude's, unscreened. All electrons are taken to have one mean free path λ, which isn't calculated. Correlations that make electrons heavier are left out.", "These are the figures of the magnetic order that is given, and can change much with that order.", "The remaining notes are on the crystal's structure and ground state.", "r²SCAN puts the magnetic metals Cr, Fe and Co too low in energy beside many of their compounds, so one that has been made can seem unstable, most of all where that element is among its competing phases.", "The magnetic orders were compared without spin–orbit coupling, which is strong on Ir, and can change which is lowest.", "r²SCAN can give a metal moments that are too large, or that the real one lacks, and can choose the wrong order."], "structure": {"cell": {"a": 8.215, "c": 2.633}, "sites": [["Fe", "9d", 0.5, 0, 0.5], ["Ir", "3b", 0, 0, 0.5]], "relaxed_in": "r²SCAN", "starting_structure": "a calculated one from the Alexandria database"}, "values": {"plasma_frequency_eV": 5.57, "rms_fermi_velocity_1e5_m_per_s": 6.31, "resistivity_times_mean_free_path_1e-16_ohm_m2": 11.2, "lowest_plasma_frequency_eV": 5.23, "highest_plasma_frequency_eV": 6.2, "resistivity_times_mean_free_path_along_best_axis_1e-16_ohm_m2": 8.47, "resistivity_times_mean_free_path_along_worst_axis_1e-16_ohm_m2": 13.4, "spin_polarisation_of_current_percent": 42}, "ground_state": {"method": "r²SCAN", "program": "dft", "energy_above_hull_meV_per_atom": 57, "magnetic_order": "ferromagnetic"}, "notes_on_the_results": {"notes": ["The plasma frequency is 5.23 eV in the ab plane and 6.20 along c, with a root mean square of 5.57.", "The resistivity times λ is 13.4 × 10⁻¹⁶ Ω m² in the ab plane and 8.47 along c, with a harmonic mean of 11.2.", "The mean plasma frequency is 4.69 eV for the majority spin and 3.01 eV for the minority spin, which add in squares. In these sums the two spins have 0.16 and 0.23 states per eV and atom, with root-mean-square velocities of 8.32 and 4.43 × 10⁵ m/s. With one relaxation time, the current's spin polarisation is 42%, in favour of the majority spin.", "The remaining notes are on the crystal's structure and ground state.", "The crystal lies 57 meV per atom above another structure of this formula, one built by analogy with a form of Fe₃Co, in space group P4/mmm."]}, "run_times": {"this_property": ["r²SCAN single point with band energies, 3 runs (4 atoms, 4,394 k-points, spin-polarised): from 10 s (bands at 170 k-points) to 16 s (bands at 320 k-points) on 16 vCPUs, summing to 38 s.", "BoltzTraP2, band interpolation and Boltzmann transport, 2 runs (4 atoms, 12 bands): 18 s (170 irreducible k-points) and 23 s (462 irreducible k-points) on 4 vCPUs (AMD EPYC).", "Together these used 13 vCPU-minutes."]}}